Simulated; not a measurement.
{"formula": "Y5PS4", "space_group": "I4/m", "property": "optical response and colour of a metal", "method": {"name": "r²SCAN", "program": "dft", "known_error": "In our tests on 21 metals, its reflectance near 633 nm missed the measured one by 4 percentage points in the median, but by 19 to 28 in copper, TiN and AuAl₂, and in an earlier test by 38 in VN."}, "notes": ["The spectrum is that of independent particles, without local fields or spin–orbit coupling. The free electrons' damping isn't calculated, but taken as 0.1 eV. The transitions between bands are smeared by 0.1 eV, and their lifetimes, which would smooth peaks and dips, are left out.", "A reflectance is a flat surface's at normal incidence, and the colour is that of its mirror reflection in daylight. They and ε are means over polarisations. The film is free-standing and has that mean ε, and the sunlight is AM1.5G. The sphere is far smaller than the wavelength, and a value for a range is a mean over photon energy. The dip is the lowest clear local minimum from 390 to 750 nm, and its place is only rough.", "The lowest plasmon is taken as the first energy at which ε₁ rises through zero with an ε₂ under 2, or under 5 if that zero is sharp. The strongest peak of energy loss can lie far higher."], "structure": {"cell": {"a": 8.795, "c": 5.553}, "sites": [["Y", "2a", 0, 0, 0], ["Y", "8h", 0.2052, 0.4009, 0], ["P", "2b", 0, 0, 0.5], ["S", "8h", 0.0984, 0.6985, 0]], "relaxed_in": "r²SCAN", "starting_structure": "a calculated one from the Alexandria database"}, "values": {"unscreened_plasma_energy_of_free_electrons_eV": 5.94, "least_unscreened_plasma_energy_over_polarisations_eV": 5.82, "polarisation_of_plasmon_and_onset": "none, as they are those of the mean ε", "lowest_plasmon_eV": 2.5, "interband_onset_eV": null, "width_of_clear_window_above_plasmon_eV": 0.29, "reflectance_percent": {"450 nm": 5, "550 nm": 54, "633 nm": 79, "650 nm": 81}, "permittivity_at_633_nm": {"ε1": -4.5, "ε2": 1.5}, "dip_in_reflectance": {"wavelength_nm": 460, "reflectance_percent": 5}, "interband_ε2": {"0.5 eV": 12, "0.75 eV": 4.1, "1 eV": 2.4, "1.25 eV": 1.6, "1.5 eV": 1.3, "2 eV": 0.98, "3 eV": 1.6, "5 eV": 4.9}, "plasmonic_quality_−ε1/ε2_at_633_nm": 3.1, "colour_CIELAB": {"L*": 78, "a*": 9, "b*": 76, "C*": 76}, "sunlight_absorbed_by_an_opaque_piece_percent": 31, "daylight_through_a_10_nm_film_percent": 85, "width_of_hyperbolic_range_eV": 0.0, "absorption_of_a_small_sphere_in_water_um2_per_um3": {"400 to 700 nm": 47, "700 to 1350 nm": 4.6}, "mean_interband_ε2_from_800_to_2500_nm": 3.3}, "ground_state": {"method": "r²SCAN", "program": "dft", "energy_above_hull_meV_per_atom": 1, "magnetic_order": "none"}, "notes_on_the_results": {"notes": ["The free electrons' plasma energy is 5.94 eV (5.8 across c and 6.2 along c). With the transitions between bands, the lowest plasmon lies at 2.50 eV, where the mean ε₁ rises through zero and ε₂, with the free electrons' part, is 1.2. By axis, the lowest plasmons are: 2.50 eV across c and 2.49 eV along c.", "Up to 8 eV, the mean ε₂ of the transitions between bands has a local peak of 7.6 at 6.9 eV. It is already over 1 at 0.3 eV, the lowest energy that is looked at, so no onset is given. But it falls under 1 higher up. Counting only energies below 5 eV, it stays there longest from 1.91 eV, and that stretch ends at 2.78 eV. It stays under 1 from the plasmon up to 2.78 eV, which is a clear window of 0.29 eV.", "Between 0.5 and 5 eV, a small sphere of it in water absorbs with its most prominent peak at 2.05 eV, where its cross-section for each volume is 159 μm² per μm³ and ε is −3.4 + 1.3i. The sphere's plasmon needs ε₁ near −3.5 and a small ε₂."]}, "run_times": {"this_property": ["r²SCAN single point with independent-particle optics (10 atoms, 320 k-points, 80-point k-mesh for the optics, 132 bands, k·p interpolation between the k-points): 79 s on 4 vCPUs (AMD EPYC)."]}}